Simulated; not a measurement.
{"formula": "ScMg2Ga", "space_group": "P4/mmm", "property": "plasma frequency and Fermi velocity", "method": {"name": "r²SCAN", "program": "The DFT code and BoltzTraP2 26.3.1", "known_error": "In our tests on 28 metals, its plasma frequencies missed the measured ones by 13% in the median and were mostly too high, most of all in the magnets Fe and FeSn, at 1.7 and 2.6 times the measured."}, "notes": ["BoltzTraP2 interpolated the bands from 231 irreducible k-points. The sums over the Fermi surface are at 300 K, without spin–orbit coupling. The plasma frequency is Drude's, unscreened. All electrons are taken to have one mean free path λ, which isn't calculated. Correlations that make electrons heavier are left out."], "values": {"plasma_frequency_eV": 4.98, "rms_fermi_velocity_1e5_m_per_s": 6.39, "resistivity_times_mean_free_path_1e-16_ohm_m2": 13.6, "lowest_plasma_frequency_eV": 4.33, "highest_plasma_frequency_eV": 5.28, "resistivity_times_mean_free_path_along_best_axis_1e-16_ohm_m2": 12.2, "resistivity_times_mean_free_path_along_worst_axis_1e-16_ohm_m2": 17.3}, "structure": {"cell": {"a": 4.19, "c": 4.531}, "sites": [["Sc", "1a", 0, 0, 0], ["Mg", "2e", 0, 0.5, 0.5], ["Ga", "1c", 0.5, 0.5, 0]], "relaxed_in": "r²SCAN", "starting_structure": "a calculated one from the Alexandria database"}, "ground_state": {"method": "r²SCAN", "program": "dft", "energy_above_hull_meV_per_atom": 63, "magnetic_order": "none"}, "notes_on_the_results": {"notes": ["The plasma frequency is 5.28 eV in the ab plane and 4.33 along c, with a root mean square of 4.98. On their own k-mesh, these sums have 0.46 states per eV and atom at the Fermi level.", "The resistivity times λ is 12.2 × 10⁻¹⁶ Ω m² in the ab plane and 17.3 along c, with a harmonic mean of 13.6."]}, "run_times": {"this_property": ["r²SCAN single point with band energies, 3 runs (4 atoms, 588 k-points): from 7 s (bands at 100 k-points) to 8 s (bands at 320 k-points) on 4 vCPUs (AMD EPYC), summing to 22 s.", "BoltzTraP2, band interpolation and Boltzmann transport, 2 runs (4 atoms, 5 bands): 9 s (100 irreducible k-points) and 9 s (231 irreducible k-points) on 4 vCPUs (Intel Xeon).", "Together these used 2.7 vCPU-minutes."]}}